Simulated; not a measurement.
{"formula": "HoAu3", "space_group": "Pmmn", "property": "electric field gradients and quadrupole couplings", "method": {"name": "r²SCAN", "program": "our DFT code", "known_error": "These runs use's own PAW data, which differ from the ground state's."}, "notes": ["The gradients are for atoms at rest. Vzz is the tensor's principal value of largest size. A coupling is the size of eQVzz/h, for the isotope's tabulated quadrupole moment Q (Stone, IAEA, INDC(NDS)-0833, 2021). A site's number counts its element's sites in the structure's order.", "Spin–orbit coupling is left out, which can move the gradients at and beside Au. In our tests it moved some heavy elements' by next to nothing, and Bi's in Bi₂Se₃ by over half.", "In our tests on five metals of lanthanides with 4f in the core, each relaxed in both codes, our DFT code's and VASP's gradients at atoms other than the lanthanide and Pt differed by up to a quarter, and small ones and their asymmetries by more.", "Any hyperfine field from the 4f moments of Ho is left out.", "The remaining notes are on the crystal's structure and ground state.", "Ho is calculated as trivalent, with its 4f electrons held in the core, so their moment and levels are left out. Its PAW file is pslibrary's, regenerated with an added f projector that was set by agreement with VASP.", "The ground state's values with spin–orbit coupling are our DFT code's without it, plus the changes that VASP finds in r²SCAN, since our DFT code can't add it with our PAW files that hold 4f electrons in the core."], "caution": "Some of these results are doubtful; see the notes after them.", "structure": {"origin_choice": 2, "cell": {"a": 4.994, "b": 6.124, "c": 5.097}, "sites": [["Ho", "2a", 0.25, 0.25, 0.1559], ["Au", "2b", 0.25, 0.75, 0.1655], ["Au", "4e", 0.25, -0.0066, 0.6613]], "relaxed_in": "r²SCAN", "starting_structure": "a measured one from the Crystallography Open Database"}, "values": {"sites": {"Ho": {"Vzz_1e21_V_per_m2": null}, "Au1": {"Vzz_1e21_V_per_m2": -12.1, "asymmetry": 0.52, "Vzz_axis": "along c", "isotope": "197Au", "quadrupole_coupling_size_MHz": 160, "highest_NQR_line_MHz": 83.7}, "Au2": {"Vzz_1e21_V_per_m2": 2.47, "asymmetry": 0.38, "Vzz_axis": "at 46° to its shortest bond (to Au)", "isotope": "197Au", "quadrupole_coupling_size_MHz": 32.7, "highest_NQR_line_MHz": 16.7}}}, "ground_state": {"method": "r²SCAN", "program": "our DFT code", "energy_above_hull_meV_per_atom": 0, "magnetic_order_without_4f_moments": "none"}, "notes_on_the_results": {"notes": ["In 10²¹ V/m², Vzz comes out as −3.08 (asymmetry 0.92) at Ho. That isn't given as a value, since the 4f electrons are frozen as a round shell, which leaves out their own gradient.", "At Au2, a coarser mesh of k-points changes the gradient by 8%.", "By Löwdin's projections in our DFT code, Au1's d orbitals hold 9.67 electrons, and dxy + dx²−y² − (dxz + dyz)/2 − dz² is −0.01, with z along the axis of Vzz; Au2's d orbitals hold 9.66 electrons, and dxy + dx²−y² − (dxz + dyz)/2 − dz² is −0.02, with z along the axis of Vzz. These counts move charge from anions to cations, so they compare only between sites with like neighbours, and to about 0.03 electron. A positive imbalance makes Vzz more positive, but uneven p orbitals, which aren't counted, often outweigh it.", "The gradient at Au1 and Au2 is less sure than the known error says. Those of linear gold(I) were 11 to 38% too small, and those of square-planar gold(III) up to 1.9 mm/s off, most of all where the measured one is near zero.", "Where the asymmetry is near 1, Vzz's sign and axis say little.", "The remaining notes are on the crystal's structure and ground state.", "Learned potentials relaxed some other structures of this formula and put them higher, and DFT didn't calculate them, so one may still be lower."]}, "run_times": {"this_property": ["Our DFT code, r²SCAN single point with electric field gradients (8 atoms, 2,574 k-points): 90 s on 4 vCPUs (Intel Xeon).", "Our DFT code, r²SCAN single point with electric field gradients on a coarser k-mesh as a check (8 atoms, 1,134 k-points): 43 s on 4 vCPUs (Intel Xeon).", "Our DFT code, r²SCAN single point (8 atoms, 588 k-points): 32 s on 4 vCPUs (AMD EPYC).", "Together these used 11 vCPU-minutes."]}}